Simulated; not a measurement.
{"formula": "RhPt5Zn4", "space_group": "P4/mmm", "property": "magnetic ground state among collinear orders", "method": {"name": "r²SCAN", "program": "dft", "known_error": "On metals with no moment on V to Ni or in an f shell in our tests, it told rightly whether a magnet has a net moment or is an antiferromagnet in 4 of 7, gave moments to 7 of 18 that have no magnetic order, and made weak magnets' moments several times too large. Its competing phases and elements may have used any of our builds. Put on one zero, their energies agreed within 0.13 meV per atom in nine of ten, but about one magnetic run in fifty ended in another state."}, "notes": ["The moments are spins alone, and a site's is that within a sphere whose radius is about 0.4 of its atom's shortest bond.", "A label such as Pt2 counts that element's sites, in the structure's order.", "The values with spin–orbit coupling rest on a further run, with no atom moved and the spins started along c. All the others leave it out.", "The magnetic orders were compared without spin–orbit coupling, which is strong on Rh, and can change which is lowest.", "r²SCAN can give a metal moments that are too large, or that the real one lacks, and can choose the wrong order."], "caution": "Some of these results are doubtful; see the notes after them.", "values": {"magnetic_order": "ferromagnetic", "kind_of_order_is_decided_in_this_method": true, "net_moment_μB_per_formula_unit": 1.66, "magnetisation_T": 0.14, "site_moments_μB": {"Rh": 1.12, "Pt2": 0.29}, "spin_polarisation_at_fermi_level_percent": -15, "with_spin_orbit": {"sizes_of_spin_moments_μB": {"Rh": 1.04, "Pt": {"from": 0.01, "to": 0.27}}, "net_spin_moment_μB_per_formula_unit": 1.49}, "without_it_on_the_same_k_points": {"sizes_of_spin_moments_μB": {"Rh": 1.11, "Pt": {"from": 0.0, "to": 0.29}}, "net_spin_moment_μB_per_formula_unit": 1.6}, "list_of_orders": [{"order": "spins opposed in none of the Rh–Rh pairs at 2.81 Å and all at 18.03 Å", "energy_meV_per_magnetic_atom": -0.2}, {"order": "spins opposed in none of the Rh–Rh pairs at 2.81 Å and half at 18.03 Å", "energy_meV_per_magnetic_atom": -0.1}, {"order": "parallel spins", "energy_meV_per_magnetic_atom": 0}, {"order": "spins opposed in 1/4 of the Rh–Rh pairs at 2.81 Å and all at 18.03 Å (0.9 μB on Rh)", "energy_meV_per_magnetic_atom": 65}, {"order": "spins opposed in all of the Rh–Rh pairs at 2.81 Å and all at 18.03 Å (0.6 μB on Rh)", "energy_meV_per_magnetic_atom": 97}]}, "structure": {"cell": {"a": 2.814, "c": 18.026}, "sites": [["Rh", "1a", 0, 0, 0], ["Pt", "1d", 0.5, 0.5, 0.5], ["Pt", "2h", 0.5, 0.5, 0.1062], ["Pt", "2h", 0.5, 0.5, 0.3035], ["Zn", "2g", 0, 0, 0.2044], ["Zn", "2g", 0, 0, 0.4016]], "relaxed_in": "r²SCAN", "starting_structure": "a calculated one from the Alexandria database"}, "ground_state": {"method": "r²SCAN", "program": "dft", "energy_above_hull_meV_per_atom": 20}, "notes_on_the_results": {"notes": ["By their coarse meshes of k-points, the list's energies can be several meV off.", "The polarisation is averaged over about 0.1 eV, and is negative since it favours the minority spin.", "This is the lowest state found from 11 collinear starts. The list's distances and energies, per Rh, are from rougher runs with fewer k-points, on the structure relaxed from parallel spins. With the full k-points, and relaxed only where that promised a gain, the best other state lies 6.3 meV per Rh higher. The list leaves out further states, from +78 up."]}}